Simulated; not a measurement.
{"formula": "K3Sc3ZrS8", "space_group": "R-3m", "property": "relaxed structure and formation energy", "method": {"name": "r²SCAN", "program": "dft", "known_error": "On compounds other than oxides and halides in our tests, it missed measured formation enthalpies by 0.06 eV per atom and volumes by 1.6% on average. Its competing phases and elements may have used any of our builds. Put on one zero, their energies agreed within 0.13 meV per atom in nine of ten, but about one magnetic run in fifty ended in another state."}, "notes": ["A learned potential took the relaxation's first steps, and DFT finished it. No distortion of lower symmetry was looked for, except any that an order of spins or orbitals brings, so the crystal may be unstable against one.", "The hull is built from a list of measured and predicted phases of these elements, in the same method. Most of those were relaxed by a learned potential and then loosely by DFT, which in a few left the potential's cell as it was.", "In our tests the cohesive energies of 22 transition metals missed by 0.4 eV per atom on average, and a compound carries its elements' errors in proportion.", "A label such as S1 counts that element's sites, in the structure's order.", "The formation energy is relative to bcc K, hcp Sc (ferromagnetic in r²SCAN, unlike the real metal; the moments lower that metal by about 40 meV per Sc atom), ω-Zr (lower in r²SCAN than its usual form) and orthorhombic S₈.", "Our list of phases has no other structure of this formula, so none was compared.", "The gap in r²SCAN is typically 20 to 30% too narrow, by our tests."], "structure": {"cell": {"a": 7.545, "c": 22.212}, "sites": [["K", "9d", 0.5, 0, 0.5], ["Sc", "9e", 0.5, 0, 0], ["Zr", "3a", 0, 0, 0], ["S", "6c", 0, 0, 0.2697], ["S", "18h", 0.1657, 0.8343, 0.0637]], "relaxed_in": "r²SCAN", "before_relaxation": {"source": "a calculated one from the Alexandria database", "space_group": "R-3m", "cell": {"a": 7.566, "c": 22.369}, "sites": [["K", "9d", 0.5, 0, 0.5], ["Sc", "9e", 0.5, 0, 0], ["Zr", "3a", 0, 0, 0], ["S", "6c", 0, 0, 0.2699], ["S", "18h", 0.166, 0.834, 0.0636]]}}, "values": {"formation_energy_eV_per_atom": -2.013, "energy_above_hull_meV_per_atom": 1, "cohesive_energy_eV_per_atom": 4.94, "band_gap_eV": 1.84, "gap_is_direct": true, "least_direct_gap_eV": 1.84, "density_g_per_cm3": 2.73, "volume_Å3_per_atom": 24.33, "magnetic_order": "none", "dimensions_of_bonding": 3, "is_polar": false, "nearest_neighbours_Å": {"Zr–S": 2.59, "Sc–S": 2.6, "K–S": 3.15}, "neighbours": {"K": "6 S (4 at 3.15 and 2 at 3.16 Å)", "Sc": "6 S at 2.60 Å [ScS₆ octahedron, angles 86 to 94°]", "Zr": "6 S at 2.59 Å [ZrS₆ octahedron]", "S1": "3 Sc at 2.60 Å and 3 K at 3.16 Å", "S2": "1 Zr at 2.59 Å, 2 Sc at 2.60 Å and 2 K at 3.15 Å"}, "shortest_distances_of_other_pairs_Å": {"K–K": 3.77, "Sc–Sc": 3.77, "Sc–Zr": 3.77}, "lowest_mixture_of_other_formulas": [{"formula": "K2Sc2ZrS6", "space_group": "C2/m", "share_of_atoms": 0.733, "formation_energy_eV_per_atom": -2.007, "structure_is_from": "Alexandria"}, {"formula": "KScS2", "space_group": "R-3m", "share_of_atoms": 0.267, "formation_energy_eV_per_atom": -2.033}], "energy_above_that_mixture_meV_per_atom": 1}, "notes_on_the_results": {"notes": ["Through its 6 S, Sc shares edges with 4 Sc and 2 Zr. Through its 6 S, Zr shares edges with 6 Sc. That count leaves out K.", "The relaxed crystal is itself among the listed phases, one from Alexandria.", "No moments survive from a start with parallel spins.", "The band gap is direct, at Γ."]}, "run_times": {"relaxation_and_ground_state": ["The learned potential PET-MAD, first guess at the structure, which DFT may not use (15 atoms): 16 s on 4 vCPUs (AMD EPYC).", "r²SCAN single point, 2 runs (15 atoms): 7 s (25 k-points, spin-polarised) and 8 s (100 k-points) on 4 vCPUs (AMD EPYC).", "r²SCAN relaxation (15 atoms, 25 k-points, 4 steps): 8 s on 4 vCPUs (AMD EPYC).", "r²SCAN single point with band energies, 2 runs (15 atoms, 25 k-points): 5 s (bands at 3 k-points) and 10 s (bands at 39 k-points) on 4 vCPUs (AMD EPYC).", "Together these used 3.6 vCPU-minutes."]}}